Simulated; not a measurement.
{"formula": "CrNi2Pt8", "space_group": "C2/m", "property": "orbital make-up of the electronic states", "method": {"name": "r²SCAN, with Löwdin's projections of the states", "program": "our DFT code", "known_error": "In our tests on 61 crystals, our DFT code and VASP agreed within 0.05 eV on a centre and 1 point on a share nine times in ten, but another choice of orbitals often changes a share by 10 to 60% of itself, and typically moves a centre by 0.1 eV, or by 0.3 for an early metal's d and 0.7 for a metal's p."}, "notes": ["Our DFT code projects the states on free atoms' orbitals, made orthogonal by Löwdin's method, and our own script averages over energy, so counts and shares are approximate.", "A shell's centre is the mean energy of the middle 80% of its filled states, over all its element's atoms, and its marks are the means around their 10% and 90% points. Its count includes its share of the bonds, so a formally empty shell has one too.", "Energies are from the Fermi level, and states are counted down to −12 eV, or −17 for Cr 3d. A shell may have gaps between its marks, so its centre is a mean and needn't be a level. Weight in a distant band can pull a mark far out, and the centre too.", "Densities of states are of both spins, and are converged to about 5%, except beside narrow peaks and in dips. Those at the Fermi level are averaged over about 0.1 eV, so beside a steep edge they take in its tail.", "The rest of the states lies in shells that aren't named, such as most elements' outer s, or in no orbital, as between the atoms. Most metals' empty p shells aren't projected on, so their neighbours' counts and shares take in part of that weight.", "These states are calculated without spin–orbit coupling, which would split Pt 5d.", "The remaining notes are on the crystal's structure and ground state.", "r²SCAN puts the magnetic metals Cr, Fe and Co too low in energy beside many of their compounds, so one that has been made can seem unstable, most of all where that element is among its competing phases.", "r²SCAN can give a metal moments that are too large, or that the real one lacks, and can choose the wrong order."], "structure": {"cell": {"a": 13.86, "b": 3.896, "c": 6.139, "beta": 106.58}, "sites": [["Cr", "2a", 0, 0, 0], ["Ni", "4i", 0.2734, 0, 0.3633], ["Pt", "4i", 0.0967, 0, 0.4549], ["Pt", "4i", 0.1816, 0, 0.922], ["Pt", "4i", 0.3583, 0, 0.802], ["Pt", "4i", 0.4527, 0, 0.27]], "relaxed_in": "r²SCAN", "starting_structure": "a calculated one from the Alexandria database"}, "values": {"filled_shells": {"Cr 3d": {"electrons_per_atom": 4.9, "centre_eV": -2.19, "lower_mark_eV": -5.4, "upper_mark_eV": -0.4}, "Ni 3d": {"electrons_per_atom": 8.7, "centre_eV": -2.19, "lower_mark_eV": -4.4, "upper_mark_eV": -0.6}, "Pt 5d": {"electrons_per_atom": 9.0, "centre_eV": -3.59, "lower_mark_eV": -6.1, "upper_mark_eV": -0.9}}, "states_at_the_fermi_level_per_eV_per_atom": 0.87, "mean_states_per_eV_per_atom_in_ranges_from_the_fermi_level": {"−1.5 to 0 eV": 1.28, "−0.3 to 0 eV": 1.01, "0 to 0.3 eV": 0.93, "0 to 1.5 eV": 0.61}, "shares_at_the_fermi_level_percent": {"Pt 5d": 65, "Ni 3d": 18, "Cr 3d": 10, "the rest": 7}, "states_at_the_fermi_level_per_eV_per_atom_of_its_element": {"Cr 3d": 1.0, "Ni 3d": 0.85, "Pt 5d": 0.78}}, "ground_state": {"method": "r²SCAN", "program": "our DFT code", "energy_above_hull_meV_per_atom": 32, "magnetic_order": "ferrimagnetic"}, "notes_on_the_results": {"notes": ["Within 1.5 eV of the Fermi level the density of states, per eV and atom and averaged over about 0.1 eV, is highest (1.61) at the lower end of that range. Within 1.5 eV of the Fermi level it is lowest (0.30) at +1.35 eV."]}, "run_times": {"this_property": ["Our DFT code, r²SCAN single point with density of states (11 atoms, 600 k-points, 3,564-point k-mesh for the density of states, spin-polarised): 3.7 min on 16 vCPUs (AMD EPYC)."]}}